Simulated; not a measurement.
{"material": "amorphous Al₇₄Zr₂₆ oxynitride with 41% N", "family": "amorphous high-κ oxides", "design": {"base": "Al", "second": "Zr", "second_percent": 26, "third": null, "third_percent": 0, "fourth": null, "fourth_percent": 0, "nitrogen": 41}, "nominal_atomic_percent": {"Al": 31.45, "N": 23.57, "O": 33.92, "Zr": 11.05}, "method": "One cell of this glass, which learned potentials quenched from the melt and DFT then relaxed. One cell's values scatter about the glass's. Springs kept the hot anions from pairing. So fast a quench leaves more disorder than a real glass has, and the composition may really crystallise or unmix. VASP then calculated the cells in r²SCAN+rVV10 at one k-point, without spin. A cell counts as relaxed if no force is over 0.15 eV/Å. A learned potential proposes how the ions follow a strain or a field, and directions in which it slides are pinned. That can leave one cell's modulus a fifth too high. The moduli are Voigt's averages, an upper bound. Neighbours are counted within 1.32 times the cation's usual distance to its three nearest anions, and their means are over the cations. The mean bond length averages each kind of bond's median. The formation energy is from the elements' crystals and molecules, whose runs had their own cutoff and k-meshes, with no correction. The electrons' responses are plain r²SCAN's. The spectrum is of independent electrons on a finer mesh, with the empty bands raised by HSE06's shift. Tauc's line is fitted where α is 30,000 to 200,000 per cm, and no gap is given where it ends well below the cells' lowest transitions. The index is at 633 nm, from ε∞ in a finite field, with that spectrum's dispersion.", "check_against_measurements": {"summary": "Against measurements on dense films and bulk glasses of oxides and oxynitrides, this method's mean error, and its root-mean-square error in a change, were: density 1% low and 5% (45 cases); Young's modulus 18% low and 21% (29 cases); index 1% high and 3% (34 cases); dielectric constant κ 3% low and 37% (76 cases); Tauc gap 13% low and 23% (31 cases, and 1 with no value). Over amorphous materials of all sorts, they were 1% high and 2% for 50 bond lengths, and 1% high and 13% for 53 coordination numbers. No formation energy or thermal conductivity was compared.", "properties": {"density": {"bar": "met", "least_change_taken_as_resolved": "12%"}, "Young's modulus": {"bar": "missed, with an error in a change of 21% (23% among films), against a bar of 11% and 64% for predicting no change", "least_change_taken_as_resolved": "26%"}, "refractive index": {"bar": "missed, with an error in a change of 4.1% among films, against a bar of 3.5% and 19% for predicting no change", "least_change_taken_as_resolved": "7%"}, "dielectric constant κ": {"bar": "missed, with an error in a change of 37% (45% among films), against a bar of 15% and 90% for predicting no change", "least_change_taken_as_resolved": "57%"}, "Tauc gap": {"bar": "missed, with an error in a change of 23%, against a bar of 9% and 39% for predicting no change", "least_change_taken_as_resolved": "26%"}, "mean bond length": {"bar": "missed, with an error in a change of 2.7% among films, against a bar of 2% and 22% for predicting no change", "least_change_taken_as_resolved": "4%"}, "mean coordination number": {"bar": "missed, with an error in a change of 13% (15% among films), against a bar of 10% and 69% for predicting no change", "least_change_taken_as_resolved": "17%"}}}, "atoms_in_the_cell": {"Al": 31, "N": 23, "O": 34, "Zr": 11}, "density_g_per_cm3": 4.026, "youngs_modulus_gpa": 186.455, "mean_coordination": 4.929, "mean_bond_length_angstrom": 1.956, "formation_energy_ev_per_atom": -2.514, "bulk_modulus_gpa": 150.361, "shear_modulus_gpa": 72.084, "failures": [], "structure_from_the_learned_potential": {"cubic_cell_side_angstrom": 10.391, "positions_angstrom": {"Al": [[7.641, 3.424, 5.261], [7.955, 4.5, 8.2], [8.538, 2.57, 9.914], [8.401, 0.213, 1.565], [10.379, 2.798, 7.48], [3.824, 0.558, 1.835], [0.92, 1.092, 2.456], [5.822, 4.252, 9.81], [4.451, 1.662, 9.352], [9.943, 5.483, 5.728], [10.325, 8.349, 5.778], [2.518, 1.3, 6.893], [3.473, 7.057, 9.954], [2.423, 6.565, 6.869], [9.337, 8.99, 3.515], [6.866, 1.814, 7.621], [7.813, 9.64, 6.511], [9.805, 7.128, 8.058], [5.443, 9.064, 0.077], [4.357, 6.144, 4.765], [6.305, 7.324, 8.667], [7.542, 0.546, 4.256], [8.422, 7.817, 0.547], [4.604, 3.9, 6.644], [5.797, 8.907, 3.135], [9.886, 0.138, 8.121], [0.629, 3.79, 1.993], [9.145, 6.06, 3.189], [7.616, 3.227, 2.225], [0.229, 0.652, 5.135], [9.798, 5.407, 0.232]], "N": [[4.292, 9.975, 3.396], [10.266, 7.575, 2.305], [2.064, 0.151, 1.361], [4.168, 5.531, 0.471], [6.257, 0.047, 5.593], [3.402, 2.611, 5.848], [2.224, 4.275, 2.816], [1.004, 9.342, 4.668], [0.864, 1.988, 4.009], [5.829, 7.297, 4.067], [7.454, 9.706, 2.825], [8.979, 10.184, 5.091], [4.625, 8.199, 9.041], [6.721, 8.16, 7.069], [9.691, 7.038, 9.862], [6.275, 4.14, 1.314], [3.307, 2.566, 0.306], [8.265, 5.082, 4.689], [0.653, 1.127, 6.866], [7.007, 2.974, 9.04], [0.636, 6.865, 6.628], [7.394, 2.32, 3.818], [4.466, 3.613, 8.486]], "O": [[0.728, 9.939, 9.341], [5.552, 5.4, 6.091], [1.373, 3.206, 8.642], [1.048, 5.027, 0.704], [6.11, 2.822, 6.2], [2.641, 6.224, 8.588], [9.272, 4.472, 1.953], [6.96, 8.196, 10.046], [3.618, 7.819, 6.252], [5.237, 8.143, 1.567], [4.797, 4.998, 3.44], [3.034, 7.046, 3.751], [9.829, 1.724, 9.082], [8.127, 0.518, 7.706], [4.93, 0.344, 0.399], [7.841, 6.689, 1.886], [2.25, 7.628, 0.738], [0.371, 5.561, 4.03], [5.504, 0.739, 8.18], [9.188, 4.22, 9.512], [8.959, 9.505, 0.351], [8.988, 7.586, 4.702], [6.656, 5.616, 8.919], [3.013, 0.923, 8.545], [9.488, 8.829, 7.362], [3.501, 0.034, 6.016], [8.543, 3.183, 6.916], [9.983, 10.327, 2.409], [8.705, 5.889, 7.238], [3.113, 5.253, 5.852], [8.163, 1.893, 1.104], [4.319, 1.992, 2.879], [0.469, 2.28, 1.181], [0.456, 4.035, 6.249]], "Zr": [[4.806, 1.342, 4.796], [1.525, 1.424, 9.933], [4.074, 3.728, 1.918], [4.948, 9.37, 7.181], [5.824, 6.168, 2.064], [7.07, 6.641, 5.534], [2.957, 8.934, 4.57], [2.833, 4.315, 9.472], [1.856, 3.641, 4.778], [1.689, 6.386, 2.415], [0.672, 8.951, 0.768]]}}, "structure_relaxed_by_dft": {"cubic_cell_side_angstrom": 10.373, "positions_angstrom": {"Al": [[7.62, 3.417, 5.256], [7.939, 4.49, 8.186], [8.528, 2.565, 9.902], [8.378, 0.214, 1.547], [10.352, 2.796, 7.463], [3.826, 0.563, 1.829], [0.92, 1.084, 2.437], [5.805, 4.247, 9.79], [4.452, 1.684, 9.334], [9.919, 5.489, 5.707], [10.303, 8.361, 5.763], [2.515, 1.294, 6.877], [3.473, 7.053, 9.946], [2.416, 6.554, 6.865], [9.334, 8.965, 3.491], [6.86, 1.817, 7.609], [7.798, 9.619, 6.503], [9.786, 7.118, 8.039], [5.437, 9.05, 0.088], [4.351, 6.146, 4.768], [6.3, 7.311, 8.658], [7.537, 0.522, 4.244], [8.417, 7.805, 0.561], [4.585, 3.896, 6.647], [5.777, 8.89, 3.129], [9.863, 0.132, 8.113], [0.621, 3.77, 2.02], [9.115, 6.059, 3.18], [7.602, 3.226, 2.23], [0.229, 0.655, 5.111], [9.782, 5.389, 0.234]], "N": [[4.283, 9.961, 3.39], [10.221, 7.569, 2.28], [2.066, 0.138, 1.355], [4.166, 5.532, 0.479], [6.251, 0.028, 5.571], [3.4, 2.6, 5.839], [2.23, 4.276, 2.817], [1.0, 9.333, 4.628], [0.858, 1.998, 3.984], [5.806, 7.293, 4.072], [7.446, 9.666, 2.808], [8.973, 10.137, 5.081], [4.617, 8.197, 9.023], [6.722, 8.15, 7.068], [9.678, 7.022, 9.843], [6.258, 4.139, 1.311], [3.299, 2.56, 0.314], [8.245, 5.067, 4.67], [0.648, 1.123, 6.849], [6.994, 2.971, 9.03], [0.636, 6.866, 6.605], [7.378, 2.3, 3.82], [4.451, 3.603, 8.487]], "O": [[0.746, 9.91, 9.311], [5.547, 5.387, 6.083], [1.362, 3.212, 8.616], [1.046, 5.008, 0.715], [6.096, 2.818, 6.2], [2.634, 6.223, 8.585], [9.248, 4.452, 1.952], [6.94, 8.161, 10.057], [3.617, 7.782, 6.24], [5.192, 8.128, 1.57], [4.795, 4.984, 3.452], [3.026, 7.027, 3.747], [9.818, 1.715, 9.07], [8.111, 0.521, 7.689], [4.933, 0.351, 0.393], [7.821, 6.667, 1.885], [2.243, 7.613, 0.74], [0.369, 5.555, 4.005], [5.492, 0.751, 8.158], [9.18, 4.209, 9.49], [8.942, 9.5, 0.321], [8.977, 7.557, 4.692], [6.636, 5.601, 8.889], [3.011, 0.937, 8.531], [9.472, 8.817, 7.355], [3.485, 0.024, 6.011], [8.524, 3.171, 6.902], [9.954, 10.323, 2.396], [8.698, 5.871, 7.222], [3.108, 5.237, 5.854], [8.139, 1.897, 1.106], [4.361, 1.984, 2.864], [0.472, 2.278, 1.174], [0.445, 4.037, 6.232]], "Zr": [[4.821, 1.345, 4.789], [1.518, 1.414, 9.91], [4.087, 3.716, 1.917], [4.932, 9.356, 7.184], [5.803, 6.152, 2.055], [7.061, 6.631, 5.529], [2.952, 8.921, 4.564], [2.811, 4.307, 9.465], [1.855, 3.648, 4.776], [1.701, 6.36, 2.402], [0.67, 8.934, 0.761]]}}, "run_times": ["melt and quench on the learned potential PET-MAD-S 1.6 (with VASP's single points, to correct its pressure), 6 runs (99 to 101 atoms): 7,400 to 7,930 s each on 4 vCPUs (AMD EPYC).", "r²SCAN+rVV10 relaxation in VASP, 6 runs (99 to 101 atoms): 321 to 449 s each on 16 vCPUs (AMD EPYC).", "r²SCAN response to a field in VASP, 4 runs (99 to 101 atoms): 781 to 2,261 s each on 16 vCPUs (AMD EPYC, Intel Xeon).", "r²SCAN+rVV10 force constants in VASP, 4 runs (99 to 101 atoms): 498 to 1,844 s each on 16 vCPUs (AMD EPYC).", "r²SCAN+rVV10 elastic constants in VASP, 6 runs (99 to 101 atoms): 579 to 1,043 s each on 16 vCPUs (AMD EPYC, Intel Xeon).", "HSE06 levels in VASP, 4 runs (99 to 101 atoms): 144 to 216 s each on 16 vCPUs (AMD EPYC, Intel Xeon).", "r²SCAN optical spectrum in VASP, 4 runs (99 to 101 atoms): 407 to 771 s each on 16 vCPUs (AMD EPYC)."]}